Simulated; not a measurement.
{"material": "amorphous Si₄₆Se₅₄", "nominal_atomic_percent": {"Se": 54.0, "Si": 46.0}, "how_its_cells_were_made": "A learned potential (a NEP) cooled 6 melts of about 100 atoms (starting temperature 1200 K) at 0.7 K/ps, under 0.3 GPa, and another, PET-MAD, annealed them. VASP, in r²SCAN+rVV10 without spin, then relaxed each glass's atoms and volume at 0 K. The melts were cooled under a load, which was chosen to bring six trial glasses near their measured densities. So fast a quench leaves more disorder than a real glass has, and the composition may really crystallise or unmix.", "cell": "Number 3 of 6. One cell's values scatter about the glass's.", "atoms_in_the_cell": {"Se": 54, "Si": 46}, "structure": {"method": "A learned potential's quench, last relaxed in r²SCAN+rVV10 by our DFT code.", "cubic_cell_side_angstrom": 14.64, "positions_angstrom": {"Se": [[6.53, 2.61, 11.85], [12.93, 13.96, 13.96], [6.76, 5.7, 1.45], [8.65, 7.62, 7.65], [14.18, 8.45, 6.07], [8.88, 13.89, 6.4], [2.27, 5.65, 6.85], [8.7, 8.86, 11.34], [6.55, 10.72, 7.77], [9.71, 0.88, 13.29], [5.53, 11.72, 13.38], [0.6, 11.11, 3.55], [11.36, 3.1, 10.67], [11.4, 6.87, 9.58], [8.16, 5.25, 10.43], [5.75, 7.97, 5.23], [0.5, 1.79, 12.33], [8.63, 0.39, 9.91], [9.88, 11.18, 9.01], [9.52, 3.16, 1.39], [0.35, 5.27, 12.91], [3.06, 12.97, 1.15], [0.29, 9.91, 9.79], [9.75, 10.49, 5.59], [12.49, 12.9, 6.98], [7.63, 3.55, 4.27], [11.81, 10.88, 12.02], [4.09, 0.46, 12.82], [14.03, 6.08, 1.46], [13.04, 2.61, 1.0], [11.07, 7.31, 3.51], [11.2, 1.77, 4.41], [6.75, 14.42, 0.84], [1.79, 8.53, 0.48], [10.17, 8.8, 0.05], [3.99, 1.62, 2.52], [11.76, 11.34, 2.04], [2.99, 6.14, 2.96], [0.68, 12.91, 11.23], [13.32, 1.87, 7.55], [12.29, 5.03, 6.14], [5.51, 7.29, 8.95], [14.46, 6.2, 9.34], [2.96, 4.2, 10.22], [1.88, 3.84, 0.68], [3.54, 11.08, 5.39], [5.76, 7.04, 12.74], [12.1, 14.25, 10.52], [0.18, 3.12, 3.93], [10.87, 5.53, 13.26], [9.59, 2.92, 7.46], [5.06, 9.35, 2.02], [3.82, 11.5, 10.37], [13.98, 14.21, 3.31]], "Si": [[2.54, 9.9, 9.36], [14.0, 14.48, 12.0], [13.27, 4.24, 2.62], [2.07, 5.99, 9.09], [11.6, 2.88, 6.37], [14.37, 12.2, 14.44], [10.3, 12.18, 7.0], [3.64, 4.23, 13.94], [12.01, 0.14, 8.16], [8.65, 9.91, 7.56], [9.84, 3.47, 3.66], [9.7, 0.7, 7.94], [3.38, 11.29, 12.63], [3.11, 9.58, 7.12], [2.21, 7.97, 4.03], [12.25, 9.45, 0.74], [9.2, 7.19, 9.85], [10.72, 8.92, 12.46], [2.1, 1.61, 1.14], [14.23, 6.89, 11.53], [1.9, 0.52, 13.7], [1.75, 7.8, 6.28], [5.1, 2.45, 13.57], [8.38, 2.86, 13.3], [13.01, 7.9, 2.4], [3.42, 7.76, 9.78], [5.31, 8.84, 7.3], [10.37, 1.14, 11.18], [7.34, 3.51, 1.95], [11.49, 5.1, 3.97], [13.49, 10.23, 13.45], [3.6, 7.38, 12.05], [14.63, 1.52, 2.27], [0.03, 8.88, 3.82], [2.53, 5.29, 12.19], [4.16, 9.23, 4.13], [0.36, 9.07, 11.97], [11.88, 6.99, 11.8], [13.89, 12.21, 2.11], [9.69, 4.2, 11.83], [5.81, 1.88, 1.09], [2.47, 9.14, 13.02], [1.77, 12.83, 13.52], [3.74, 7.57, 1.33], [5.0, 6.03, 0.03], [4.86, 13.51, 14.59]]}}, "density": {"method": "The volume that VASP's r²SCAN+rVV10 gave after the learned potential's quench.", "known_error": "It was about 4% under the measured density in 32 chalcogenide glasses and films.", "g_per_cm3": 2.94}, "thermal_conductivity": {"method": "Calculated by the harmonic theory of Allen and Feldman, in r²SCAN+rVV10 without spin, by our plane-wave PAW DFT code. That relaxed the cell's atoms again at its volume, to 0.003 eV/Å, and found its force constants by perturbation theory, at 300 eV and Γ. They were interpolated to 4×4×4 wavevectors, with the long-ranged forces of the Born charges. A mode's diffusivity sums its couplings to the others by the heat flux, and we gave that sum's delta function a Gaussian's standard deviation of 0.59 meV, which is four spacings of the lower half of the modes. The modes have Bose–Einstein statistics, and the structure is frozen at every temperature. Anharmonicity, the long free paths of sound waves, any electrons' heat and a film's interfaces are left out.", "known_error": "It usually reads low, and it failed its check on changes. For about 35 chalcogenide glasses and films at room temperature, it gave a median of about 0.75 of the measured value, and 0.6 to 1.15 for eight in ten. Most bulk selenides read about 0.7, as did Ge₂Sb₂Te₅, the best-measured film, while one laboratory's films and two Te-rich glasses mostly read high. It followed the changes among bulk Ge–Ga–Se glasses, but among like tellurides it did worse than assuming none. Other temperatures are unchecked, and many such glasses soften or crystallise below 600 K.", "at_300_k_w_per_m_k": 0.163, "along_x_y_and_z_at_300_k_w_per_m_k": [0.149, 0.183, 0.157], "by_temperature_w_per_m_k": {"100 K": 0.125, "150 K": 0.142, "200 K": 0.152, "250 K": 0.159, "300 K": 0.163, "400 K": 0.168, "500 K": 0.17, "600 K": 0.171}}, "dielectric_response": {"method": "Perturbation theory in r²SCAN+rVV10 by our DFT code, on one shifted k-point, with the ions' part from the harmonic modes at Γ. One soft mode can dominate that part in a cell.", "known_error": "These weren't checked against measurements, and defect levels in a quenched cell's gap can inflate them. In 99 chalcogenide cells the electronic constant was a median 6% above that of a method in VASP, and the static one 9%.", "electronic_dielectric_constant": 5.15, "static_dielectric_constant": 6.53, "mean_born_charges_e": {"Se": -1.23, "Si": 1.44}}, "run_times": ["r²SCAN+rVV10 relaxation, perturbation theory with a field and Allen–Feldman sums in our DFT code (100 atoms): 794 s on 16 vCPUs (AMD EPYC)."]}